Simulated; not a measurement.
{"formula": "Ba2Mg2Sb2O", "space_group": "P6_3/mmc", "property": "dielectric response", "method": {"name": "r²SCAN perturbation theory for the field, and r²SCAN+rVV10 finite displacements for the vibrations, at 0 K", "program": "dft", "known_error": "In our tests against measurements, in r²SCAN, electronic permittivities of main-group and closed-shell compounds were typically 4% too high (65 crystals), and static ones under 20 were 4% off (85, mostly measured at room temperature)."}, "notes": ["In our tests on crystals that have gaps under 1.5 eV and no Pb or Bi, the electronic permittivity was up to 40% off.", "The indices and the reflectance, at normal incidence, hold well below the gap and above the vibrations, and the polarisability is by Clausius and Mossotti's relation. A single permittivity is a mean over directions, and the single index and the reflectance follow from the mean electronic permittivity. The principal indices are listed lowest first, and the birefringence is their spread.", "Tensors have x along a and y in the plane of a and b, and a Born tensor is that of the atom at its site's listed position, with a row for each direction of the field. An element's sites are numbered in the structure's order.", "The listed frequencies are harmonic, at Γ and transverse, with each degenerate set given once. Stability away from Γ wasn't calculated.", "The values leave out spin–orbit coupling.", "The remaining notes are on the crystal's structure and ground state.", "Without spin–orbit coupling, a narrow gap in r²SCAN+rVV10 of a compound of Sb, Te, Hg or Tl can be too wide as well as too narrow.", "With spin–orbit coupling a gap in r²SCAN+rVV10 is usually too narrow, so it needn't be nearer the real one than the gap without."], "values": {"static_permittivity": 15.4, "electronic_permittivity": 7.82, "ionic_permittivity": 7.54, "refractive_index": 2.8, "principal_refractive_indices": [2.535, 2.919, 2.919], "birefringence": 0.384, "reflectance_below_the_gap": 0.224, "electronic_polarisability_Å3_per_formula_unit": 32.8, "static_permittivity_tensor": [[17.1, 0, 0], [0, 17.1, 0], [0, 0, 11.9]], "electronic_permittivity_tensor": [[8.52, 0, 0], [0, 8.52, 0], [0, 0, 6.43]], "born_charges_e": [{"site": "Ba1", "mean": 2.42, "tensor": [[2.39, 0, 0], [0, 2.39, 0], [0, 0, 2.47]]}, {"site": "Ba2", "mean": 2.8, "tensor": [[2.82, 0, 0], [0, 2.82, 0], [0, 0, 2.75]]}, {"site": "Mg", "mean": 1.91, "tensor": [[2.15, 0, 0], [0, 2.15, 0], [0, 0, 1.43]]}, {"site": "Sb", "mean": -3.0, "tensor": [[-3.39, 0, 0], [0, -3.39, 0], [0, 0, -2.21]]}, {"site": "O", "mean": -3.04, "tensor": [[-2.73, 0, 0], [0, -2.73, 0], [0, 0, -3.66]]}], "infrared_active_frequencies_cm-1": [70, 97, 98, 112, 205, 224, 269, 606], "permittivity_that_each_adds": [0.0, 1.27, 3.58, 0.33, 0.01, 0.04, 2.09, 0.22], "other_optical_frequencies_cm-1": [40, 46, 56, 66, 80, 92, 94, 99, 117, 130, 204, 224, 251, 251, 270, 344, 345, 637], "highest_polar_longitudinal_frequency_cm-1": 638}, "structure": {"cell": {"a": 4.773, "c": 20.07}, "sites": [["Ba", "2a", 0, 0, 0], ["Ba", "2b", 0, 0, 0.25], ["Mg", "4f", "1/3", "2/3", 0.1523], ["Sb", "4f", "1/3", "2/3", 0.6116], ["O", "2c", "1/3", "2/3", 0.25]], "relaxed_in": "r²SCAN+rVV10", "starting_structure": "a calculated one from the Open Quantum Materials Database"}, "ground_state": {"method": "r²SCAN+rVV10", "program": "dft", "energy_above_hull_meV_per_atom": 78, "magnetic_order": "none"}, "notes_on_the_results": {"notes": ["Of the 7.54 that the ions add to the mean permittivity, 3.58 comes from the vibration at 98 cm⁻¹ (kinetic energy 51% Ba and 48% Sb), 2.09 from that at 269 cm⁻¹ (59% Mg and 38% O) and 1.27 from that at 97 cm⁻¹ (55% Ba and 45% Sb). The polar vibrations' mean frequency, weighted by what each adds and taken over inverse squares, is 116 cm⁻¹.", "The lowest optical vibration's kinetic energy is 49% Ba, 37% Sb and 10% Mg, and the highest one's 79% O and 21% Mg.", "The structure's symmetry forbids piezoelectricity."]}, "run_times": {"this_property": ["r²SCAN+rVV10 finite-difference Γ-point phonons with their ground state (14 atoms, 72 k-points): 48 s on 16 vCPUs (AMD EPYC).", "r²SCAN DFPT permittivity and Born charges with their ground state (14 atoms, 72 k-points, 243-point k-mesh for the density and further k-points of its own for the field's response): 93 s on 16 vCPUs (Intel Xeon).", "Together these used 38 vCPU-minutes."]}}